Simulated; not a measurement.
{"title": "On CaF₂(111), SiCl₄ hands one Cl to one Ca atom, and leaves with one of the surface's halogen atoms", "sort": "barrier of a ligand exchange", "process": "A model of a step in thermal atomic layer etching. Materials and reagents are varied systematically, so this pair needn't be a known or workable etch.", "equation": "F* + SiCl₄ → Cl* + SiFCl₃", "notation": "A star marks what is bound to the surface. Each gas is the one written molecule, though some would condense or form dimers, as those of Al and Ga do strongly.", "surface": "CaF₂(111). The reacting atom is one of the top Ca atoms, chosen for its low coordination. It starts with 7 F as neighbours, of which no F is terminal. Only paths that hand the ligand to that atom were searched.", "series": [{"series": "On fluorides and fluorinated surfaces, SiCl₄ hands one Cl to a metal atom, and leaves with one of the surface's halogen atoms", "what_changes": "the surface", "here": "CaF₂(111)"}, {"series": "On the (111) face of a fluorite difluoride, SiCl₄ hands one Cl to a metal atom, and leaves with one of the surface's halogen atoms", "what_changes": "the compound", "here": "CaF₂"}, {"series": "On CaF₂(111), a reagent hands one Cl to one Ca atom, and leaves with one of the surface's halogen atoms", "what_changes": "the reagent", "here": "SiCl₄"}, {"series": "On CaF₂(111), MCl₄ hands one Cl to one Ca atom, and leaves with one of the surface's halogen atoms", "what_changes": "the central atom M", "here": "Si"}, {"series": "On CaF₂(111), a compound of Si hands one Cl to one Ca atom, and leaves with one of the surface's halogen atoms", "what_changes": "the ligands that stay", "here": "SiCl₄"}, {"series": "On CaF₂(111), SiCl₄ hands one Cl after another to one Ca atom", "what_changes": "the number that the atom has already", "here": 0}, {"series": "On CaF₂(111), SiL₄ hands one L to one Ca atom, and leaves with one of the surface's halogen atoms", "what_changes": "the ligand L", "here": "Cl"}], "method": {"slab": "The slab was cut from the crystal, at r²SCAN+rVV10's lattice, as a stoichiometric and nonpolar one whose ending the learned potential PET-MAD chose. Both its sides were relaxed in r²SCAN+rVV10 before its lowest atoms were held. For this record DFT relaxed all but the 24 held atoms of the slab's 108 (Ca₃₆F₇₂), in a periodic cell of 13.27 by 13.27 Å at 60° (1.52 nm²) that is 25 Å high.", "dft": "Plane-wave PAW DFT, with a cutoff of 570 eV (around which the plane waves fade out), the Γ point alone, Gaussian smearing of 0.02 eV and a dipole correction. Each gas is one molecule in a box, at the same cutoff. Structures were converged on r²SCAN+rVV10's own forces, to 0.03 eV/Å unless a doubt says otherwise, by our optimiser, in which a learned potential only chooses the next point. Each energy is then a single point with a search for lower electronic states, magnetic ones included. The values in HSE06-D3(BJ), rev-vdW-DF2, RPBE and ωB97M-V are such single points on r²SCAN+rVV10's structures, and not those methods' own minima or saddles. RPBE has no dispersion term, so can put a state that dispersion binds, as it does a large adsorbed molecule, far too high.", "search": "Paths were searched with the potential PET-MAD (PET-MAD-S 1.6, learned from r²SCAN without spin), with D3(BJ) added. From 64 choices of reacting atoms it relaxed 192 poses with the bonds half made, tried to climb from 16 of them to saddles, and drove the bonds from 20 other starts, and found 12 paths, repeats included. The choices were of these sorts: Si goes to a bridging F of the same Ca atom; Si goes to a bridging F that isn't bonded to that Ca atom. 3 of the lowest paths were then tried in DFT. The record gives one that runs downhill from the gas if there is one, and otherwise the lowest, preferring those without side reactions. Each saddle has a negative curvature in DFT, and was followed down on both sides. A lower path, or another reaction altogether, may exist. Any barrier between the gas and the path's start wasn't searched for in DFT. Where a path's products lie above its saddle, it was ranked mostly by their energy in the potential. The chosen path began with the reagent's centre already on the anion, so DFT also sought the way there, by drawing that bond apart. The given path starts with the steps that it found. The potential also searched for deeper bound states, from about 30 starts in which the ligand had already passed. In r²SCAN+rVV10, none had a rise to the products over 0.1 eV above the path's largest.", "zero_point_terms": "They are harmonic, from the vibrations of 9 atoms at and around the reacting bonds, with all the others held.", "warnings": "The optimiser's points go through the program's interface for dynamics, which can warn of a trajectory's energy whenever the search jumps to an unrelated structure. A real change of electronic state at a given structure shows against its single point, and is then listed as a doubt."}, "known_errors": ["This sort missed our check against the temperatures at which chlorosilanes begin to exchange Cl for F on fluoride powders, which tests only an order. Over 14 cases, the path's highest point over the free reagent in r²SCAN+rVV10 put 16 of 22 like pairs (73%) in the measured order, where the mark was 75% and chance gives 50%. No other reagent or sort of surface was tested. Si(CH₃)₄, which doesn't react, lay above SiCl₄ on 5 of the 5 fluorides that have both values, where the mark was 5 of 6. No single step's measured barrier was found.", "A search with twice the effort and another seed led DFT to a highest saddle or a product over 0.1 eV lower in 8 of 28 repeated cases (by up to 1.19 eV), and to another sort of outcome in 3. On bare oxides alone, it found a lower one in 4 of 7. A finer k-mesh changed 14 cases' energies by 0.003 eV on average (0.4% of their mean size), and by at most 0.01.", "Molecules and crystals passed our check of the changes between like cases, against measured or tabulated enthalpies, which include the vibrations that these energies lack. r²SCAN+rVV10's mean errors, with their shares of the enthalpies' mean size, were 0.17 eV (5%) for 19 sublimations of halides, 0.10 eV (9%) for 13 gaseous dimers and adducts, 0.31 eV (33%) for 9 gas reactions that each exchange two to four F for Cl (half of it from InF₃ alone) and 0.33 eV (35%) for 4 reactions that form gaseous acetylacetonates. In the first two groups its values mostly lie above the enthalpies. On r²SCAN+rVV10's structures the four shares were 4, 8, 50 and 52% in HSE06-D3(BJ); 11, 10, 39 and 46% in rev-vdW-DF2; 43, 42, 41 and 53% in RPBE; 4, 5, 35 and 24% in ωB97M-V.", "Energies are electronic ones, extrapolated to no smearing, with no zero-point, thermal or entropy terms and no spin–orbit coupling. They hold for this slab and coverage, and the slab's size wasn't varied for this case."], "reacting_bonds": {"site_and_mechanism": "Si goes to a bridging F of the same Ca atom", "bonds_to_form": ["Cl110–Ca16", "Si109–F86"], "bonds_to_break": ["Si109–Cl110"], "bonds_free_to_break_or_stay": ["F86–Ca16"]}, "outcome": "Three saddles were found on the path. The step's largest rise is from intermediate 2 to the products apart.", "values": [{"quantity": "barrier", "definition": "The energy of saddle 2 less that of intermediate 1. It's the path's largest rise from a minimum to a later saddle. Each method takes its own largest such value, among the sound states that it calculated, so in rev-vdW-DF2, RPBE and ωB97M-V it's from the path's start to saddle 2.", "eV": {"r²SCAN+rVV10": 0.36, "HSE06-D3(BJ)": 0.37, "rev-vdW-DF2": 0.49, "RPBE": 0.83, "ωB97M-V": 0.4}, "agreement": "The slab's 4 methods with dispersion span 0.13 eV, or 36% of r²SCAN+rVV10's value.", "zero_point_term_to_add_eV": {"r²SCAN+rVV10": 0.0}}, {"quantity": "saddle's energy from the gas", "definition": "The energy of saddle 2 less that of the reactants apart. It's negative where the saddle lies below the gas's level.", "eV": {"r²SCAN+rVV10": -0.15, "HSE06-D3(BJ)": -0.28, "rev-vdW-DF2": 0.11, "RPBE": 1.13, "ωB97M-V": -0.09}, "agreement": "The slab's 4 methods with dispersion disagree on the sign, and span 0.39 eV, at least twice the size of r²SCAN+rVV10's value. RPBE, without dispersion, has the opposite sign to r²SCAN+rVV10.", "zero_point_term_to_add_eV": {"r²SCAN+rVV10": 0.03}}, {"quantity": "reverse barrier", "definition": "The energy of saddle 2 less that of intermediate 2. It's the largest such rise on the way back from the path's end. Each method takes its own largest such value, among the sound states that it calculated, so in RPBE it's from the path's end to saddle 2.", "eV": {"r²SCAN+rVV10": 1.09, "HSE06-D3(BJ)": 1.06, "rev-vdW-DF2": 1.06, "RPBE": 1.27, "ωB97M-V": 1.14}, "agreement": "The slab's 4 methods with dispersion span 0.08 eV, or 7% of r²SCAN+rVV10's value.", "zero_point_term_to_add_eV": {"r²SCAN+rVV10": -0.01}}, {"quantity": "largest rise", "definition": "Each method's own largest rise from one state to a later one, between the reactants and the products, among the states that it calculated. In r²SCAN+rVV10 it's from intermediate 2 to the products apart.", "eV": {"r²SCAN+rVV10": 0.52, "HSE06-D3(BJ)": 0.59, "rev-vdW-DF2": 0.49, "RPBE": 1.13, "ωB97M-V": 0.5}, "agreement": "The slab's 4 methods with dispersion span 0.10 eV, or 19% of r²SCAN+rVV10's value.", "zero_point_term_to_add_eV": {"r²SCAN+rVV10": -0.02}}, {"quantity": "adsorption energy", "definition": "The energy of intermediate 1 less that of the reactants apart. It's negative where the gas binds. That state is a chemically bound adduct, with Si109–F86 formed. Only places near the reacting sites were searched.", "eV": {"r²SCAN+rVV10": -0.51, "HSE06-D3(BJ)": -0.66, "rev-vdW-DF2": -0.28, "RPBE": 0.7, "ωB97M-V": -0.45}, "agreement": "The slab's 4 methods with dispersion agree on the sign, and span 0.38 eV, or 75% of r²SCAN+rVV10's value. RPBE, without dispersion, has the opposite sign to r²SCAN+rVV10.", "zero_point_term_to_add_eV": {"r²SCAN+rVV10": 0.03}}, {"quantity": "reaction energy", "definition": "The energy of the products apart less that of the reactants apart. It's negative where the step releases energy. The surface after was relaxed from this path's end, and may not be in its lowest form.", "eV": {"r²SCAN+rVV10": -0.73, "HSE06-D3(BJ)": -0.76, "rev-vdW-DF2": -0.59, "RPBE": -0.45, "ωB97M-V": -0.72}, "agreement": "The slab's 4 methods with dispersion agree on the sign, and span 0.17 eV, or 23% of r²SCAN+rVV10's value. RPBE, without dispersion, has the same sign as r²SCAN+rVV10.", "zero_point_term_to_add_eV": {"r²SCAN+rVV10": 0.02}}, {"quantity": "reaction energy before anything leaves", "definition": "The energy of the path's end less that of the reactants apart.", "eV": {"r²SCAN+rVV10": -1.16, "HSE06-D3(BJ)": -1.27, "rev-vdW-DF2": -0.88, "RPBE": -0.13, "ωB97M-V": -1.13}, "agreement": "The slab's 4 methods with dispersion agree on the sign, and span 0.39 eV, or 34% of r²SCAN+rVV10's value. RPBE, without dispersion, has the same sign as r²SCAN+rVV10.", "zero_point_term_to_add_eV": {"r²SCAN+rVV10": 0.04}}, {"quantity": "desorption energy of what leaves", "definition": "The energy of the products apart less that of the path's end. It includes the surface's relaxation afterwards, and no barrier to it was searched for.", "eV": {"r²SCAN+rVV10": 0.43, "HSE06-D3(BJ)": 0.51, "rev-vdW-DF2": 0.3, "RPBE": -0.32, "ωB97M-V": 0.4}, "agreement": "The slab's 4 methods with dispersion agree on the sign, and span 0.21 eV, or 49% of r²SCAN+rVV10's value. RPBE, without dispersion, has the opposite sign to r²SCAN+rVV10.", "zero_point_term_to_add_eV": {"r²SCAN+rVV10": -0.02}}], "rate_constants": {"about": "log₁₀ of rates in s⁻¹ over one saddle at one site, by harmonic transition-state theory. Each takes its method's energies, and r²SCAN+rVV10's quantum vibrations of the atoms that the zero-point terms cover, with those under 50 cm⁻¹ raised to that. The spread is that of the methods with dispersion. It isn't the whole error, since tunnelling, other paths, anharmonic motion and the other atoms' entropy are left out. None is given where a barrier is too low for the theory, or from a molecule that the method binds by under 3kT. They haven't been checked against measurements, and aren't rates of growth or etching.", "tables": [{"of": "From the gas over saddle 2. It's for a free site and an ideal gas at 1 Torr, and holds while adsorbed molecules mostly desorb again. None is given where they would mostly fill the site.", "rates": [{"celsius": 150, "log10_per_second": {"r²SCAN+rVV10": 2.0, "HSE06-D3(BJ)": 3.5, "rev-vdW-DF2": -1.2, "RPBE": -13.4, "ωB97M-V": 1.2}, "spread_in_decades": 4.7}, {"celsius": 250, "log10_per_second": {"r²SCAN+rVV10": 1.8, "HSE06-D3(BJ)": 3.1, "rev-vdW-DF2": -0.8, "RPBE": -10.6, "ωB97M-V": 1.2}, "spread_in_decades": 3.9}, {"celsius": 350, "log10_per_second": {"r²SCAN+rVV10": 1.7, "HSE06-D3(BJ)": 2.8, "rev-vdW-DF2": -0.4, "RPBE": -8.7, "ωB97M-V": 1.2}, "spread_in_decades": 3.2}]}, {"of": "From intermediate 1 over saddle 2. The molecule can desorb instead, so this doesn't rank gases by how readily they react. Another stretch of the step rises by more than this barrier, so the whole step can be slower. In rev-vdW-DF2 and ωB97M-V another of the path's rises is larger, so there the step can be slower than this.", "rates": [{"celsius": 150, "log10_per_second": {"r²SCAN+rVV10": 8.2, "HSE06-D3(BJ)": 8.0, "rev-vdW-DF2": 7.8, "RPBE": null, "ωB97M-V": 8.1}, "spread_in_decades": 0.4}, {"celsius": 250, "log10_per_second": {"r²SCAN+rVV10": 9.1, "HSE06-D3(BJ)": 8.9, "rev-vdW-DF2": 8.7, "RPBE": null, "ωB97M-V": 9.0}, "spread_in_decades": 0.4}, {"celsius": 350, "log10_per_second": {"r²SCAN+rVV10": 9.6, "HSE06-D3(BJ)": 9.5, "rev-vdW-DF2": 9.3, "RPBE": null, "ωB97M-V": 9.5}, "spread_in_decades": 0.3}]}, {"of": "Backwards from intermediate 2 over saddle 2. The molecule can desorb instead, so this doesn't rank gases by how readily they react.", "rates": [{"celsius": 150, "log10_per_second": {"r²SCAN+rVV10": -0.8, "HSE06-D3(BJ)": -0.4, "rev-vdW-DF2": -0.4, "RPBE": null, "ωB97M-V": -1.3}, "spread_in_decades": 0.9}, {"celsius": 250, "log10_per_second": {"r²SCAN+rVV10": 1.7, "HSE06-D3(BJ)": 2.0, "rev-vdW-DF2": 2.0, "RPBE": null, "ωB97M-V": 1.3}, "spread_in_decades": 0.7}, {"celsius": 350, "log10_per_second": {"r²SCAN+rVV10": 3.4, "HSE06-D3(BJ)": 3.6, "rev-vdW-DF2": 3.6, "RPBE": null, "ωB97M-V": 3.0}, "spread_in_decades": 0.6}]}]}, "states": {"about": "All of these are r²SCAN+rVV10's, unless a key names another method. An atom's number is its place in the cell, and a bonded neighbour is any atom within about 1.3 times the sum of the covalent radii, which at a saddle can be a mere contact. Energies count from the surface before the step, with any arriving gas far away. An imaginary wavenumber is from DFT's curvature along a direction that the optimiser's model gave, so its size is a lower limit. A slab's gap and edges are those of the whole thin slab at its k-points, surface states and underside included, so they aren't the material's own. Where a molecule has no bound empty level, its LUMO is a state of its box. The dipole is the whole cell's, and is positive where its positive end is on top.", "in_order": [{"state": "the surface before the step", "is": "a minimum", "lengths_Å": {"F86–Ca16": 2.35}, "bonded_neighbours_Å": {"Ca16": "F64 2.33, F84 2.35, F65 2.35, F67 2.35, F96 2.35, F87 2.35, F86 2.35", "F86": "Ca22 2.35, Ca16 2.35, Ca31 2.35"}, "bader_charges_e": {"Ca16": 1.7, "F86": -0.86}, "gap_eV": {"r²SCAN+rVV10": 7.54, "HSE06-D3(BJ)": 8.63}, "band_edges_from_the_vacuum_eV": {"r²SCAN+rVV10": {"highest_filled": -8.5, "lowest_empty": -0.96}, "HSE06-D3(BJ)": {"highest_filled": -9.57, "lowest_empty": -0.93}}, "dipole_e_Å": 0.02}, {"state": "the arriving gas", "is": "a molecule of SiCl₄", "lengths_Å": {"Si109–Cl110": 2.02}, "bonded_neighbours_Å": {"Si109": "Cl113 2.02, Cl110 2.02, Cl111 2.02, Cl112 2.02", "Cl110": "Si109 2.02"}, "bader_charges_e": {"Si109": 3.03, "Cl110": -0.76}, "homo_lumo_gap_eV": {"r²SCAN+rVV10": 7.08, "HSE06-D3(BJ)": 7.89}}, {"state": "the path's start", "is": "a minimum", "energy_eV": -0.5, "lengths_Å": {"Cl110–Ca16": 3.33, "Si109–F86": 3.1, "Si109–Cl110": 2.03, "F86–Ca16": 2.34}, "bonded_neighbours_Å": {"Ca16": "F64 2.33, F86 2.34, F84 2.34, F96 2.35, F67 2.35, F65 2.36, F87 2.36, Cl110 3.33", "F86": "Ca22 2.34, Ca16 2.34, Ca31 2.34", "Si109": "Cl113 2.02, Cl112 2.03, Cl110 2.03, Cl111 2.03", "Cl110": "Si109 2.03, Ca16 3.33"}, "bader_charges_e": {"Ca16": 1.7, "F86": -0.85, "Si109": 3.03, "Cl110": -0.75, "sum over the atoms from the gas": 0.01}, "gap_eV": {"r²SCAN+rVV10": 6.78, "HSE06-D3(BJ)": 7.76}, "dipole_e_Å": 0.09, "other_bonds_since_the_reactants": "Ca22–Cl112 and Ca31–Cl111 formed"}, {"state": "saddle 1", "is": "a saddle", "energy_eV": -0.36, "lengths_Å": {"Cl110–Ca16": 3.01, "Si109–F86": 2.32, "Si109–Cl110": 2.05, "F86–Ca16": 2.48}, "angles_deg": {"Si109–Cl110–Ca16": 105, "F86–Ca16–Cl110": 61, "Cl110–Si109–F86": 80, "Ca16–F86–Si109": 115}, "imaginary_wavenumber_per_cm": 139, "bonded_neighbours_Å": {"Ca16": "F84 2.32, F65 2.34, F67 2.34, F87 2.34, F96 2.34, F64 2.35, F86 2.48, Cl110 3.01", "F86": "Ca22 2.48, Ca31 2.48, Ca16 2.48", "Si109": "Cl112 2.05, Cl110 2.05, Cl111 2.05, Cl113 2.06", "Cl110": "Si109 2.05, Ca16 3.01"}, "bader_charges_e": {"Ca16": 1.69, "F86": -0.85, "Si109": 3.02, "Cl110": -0.75}, "gap_eV": {"r²SCAN+rVV10": 6.01, "HSE06-D3(BJ)": 6.94}, "dipole_e_Å": -0.25, "other_bonds_since_the_reactants": "Ca22–Cl112 and Ca31–Cl111 formed"}, {"state": "intermediate 1", "is": "a minimum", "energy_eV": -0.51, "lengths_Å": {"Cl110–Ca16": 2.93, "Si109–F86": 1.8, "Si109–Cl110": 2.1, "F86–Ca16": 2.66}, "bonded_neighbours_Å": {"Ca16": "F84 2.29, F87 2.31, F96 2.32, F65 2.33, F67 2.33, F64 2.35, F86 2.66, Cl110 2.93", "F86": "Si109 1.80, Ca22 2.65, Ca16 2.66, Ca31 2.66", "Si109": "F86 1.80, Cl112 2.09, Cl111 2.10, Cl110 2.10, Cl113 2.11", "Cl110": "Si109 2.10, Ca16 2.93"}, "bader_charges_e": {"Ca16": 1.69, "F86": -0.89, "Si109": 3.06, "Cl110": -0.76}, "gap_eV": {"r²SCAN+rVV10": 5.7, "HSE06-D3(BJ)": 6.56}, "dipole_e_Å": -0.66, "other_bonds_since_the_reactants": "Ca22–Cl112 and Ca31–Cl111 formed"}, {"state": "saddle 2", "is": "a saddle", "energy_eV": -0.15, "lengths_Å": {"Cl110–Ca16": 3.07, "Si109–F86": 1.66, "Si109–Cl110": 2.29, "F86–Ca16": 2.76}, "angles_deg": {"Si109–Cl110–Ca16": 96, "F86–Ca16–Cl110": 53, "Cl110–Si109–F86": 81, "Ca16–F86–Si109": 128}, "imaginary_wavenumber_per_cm": 24, "bonded_neighbours_Å": {"Ca16": "F84 2.30, F87 2.30, F96 2.30, F65 2.34, F64 2.35, F67 2.37, F86 2.76, Cl110 3.07", "F86": "Si109 1.66, Ca22 2.41, Ca16 2.76", "Si109": "F86 1.66, Cl113 2.04, Cl111 2.08, Cl112 2.15, Cl110 2.29", "Cl110": "Si109 2.29, Ca16 3.07, Ca31 3.20"}, "bader_charges_e": {"Ca16": 1.69, "F86": -0.9, "Si109": 3.07, "Cl110": -0.77}, "gap_eV": {"r²SCAN+rVV10": 5.78, "HSE06-D3(BJ)": 6.61}, "dipole_e_Å": -0.53, "other_bonds_since_the_reactants": "Ca22–Cl112, Ca31–Cl110 and Ca31–Cl111 formed, and Ca31–F86 parted"}, {"state": "intermediate 2", "is": "a minimum", "energy_eV": -1.25, "lengths_Å": {"Cl110–Ca16": 2.81, "Si109–F86": 1.58, "Si109–Cl110": 4.15, "F86–Ca16": 5.46}, "bonded_neighbours_Å": {"Ca16": "F84 2.30, F96 2.32, F87 2.32, F64 2.34, F67 2.35, F65 2.36, Cl110 2.81", "F86": "Si109 1.58, Ca22 2.73", "Si109": "F86 1.58, Cl113 2.02, Cl111 2.02, Cl112 2.03", "Cl110": "Ca16 2.81, Ca31 2.81, Ca22 2.84"}, "bader_charges_e": {"Ca16": 1.68, "F86": -0.87, "Si109": 3.14, "Cl110": -0.81}, "gap_eV": {"r²SCAN+rVV10": 6.2, "HSE06-D3(BJ)": 6.97}, "dipole_e_Å": -0.09, "other_bonds_since_the_reactants": "Ca21–Cl112, Ca22–Cl110, Ca31–Cl110 and Ca35–Cl111 formed, and Ca31–F86 parted"}, {"state": "saddle 3", "is": "a saddle", "energy_eV": -1.03, "lengths_Å": {"Cl110–Ca16": 2.79, "Si109–F86": 1.58, "Si109–Cl110": 4.48, "F86–Ca16": 5.28}, "angles_deg": {"Si109–Cl110–Ca16": 135, "F86–Ca16–Cl110": 30, "Cl110–Si109–F86": 27, "Ca16–F86–Si109": 157}, "imaginary_wavenumber_per_cm": 18, "bonded_neighbours_Å": {"Ca16": "F84 2.30, F96 2.32, F87 2.32, F64 2.34, F67 2.35, F65 2.36, Cl110 2.79", "F86": "Si109 1.58, Ca22 2.69", "Si109": "F86 1.58, Cl113 2.01, Cl111 2.01, Cl112 2.01", "Cl110": "Ca31 2.79, Ca16 2.79, Ca22 2.85"}, "bader_charges_e": {"Ca16": 1.68, "F86": -0.87, "Si109": 3.14, "Cl110": -0.81}, "gap_eV": {"r²SCAN+rVV10": 6.19, "HSE06-D3(BJ)": 6.9}, "dipole_e_Å": -0.04, "other_bonds_since_the_reactants": "Ca22–Cl110 and Ca31–Cl110 formed, and Ca31–F86 parted"}, {"state": "the path's end", "is": "a minimum", "energy_eV": -1.16, "lengths_Å": {"Cl110–Ca16": 2.81, "Si109–F86": 1.58, "Si109–Cl110": 4.93, "F86–Ca16": 5.51}, "bonded_neighbours_Å": {"Ca16": "F84 2.30, F96 2.32, F87 2.32, F64 2.34, F67 2.35, F65 2.36, Cl110 2.81", "F86": "Si109 1.58, Ca22 2.78", "Si109": "F86 1.58, Cl113 2.01, Cl111 2.02, Cl112 2.02", "Cl110": "Ca31 2.81, Ca16 2.81, Ca22 2.82"}, "bader_charges_e": {"Ca16": 1.68, "F86": -0.87, "Si109": 3.14, "Cl110": -0.82}, "gap_eV": {"r²SCAN+rVV10": 6.05, "HSE06-D3(BJ)": 6.82}, "dipole_e_Å": 0.01, "other_bonds_since_the_reactants": "Ca21–Cl111, Ca22–Cl110, Ca23–Cl112 and Ca31–Cl110 formed, and Ca31–F86 parted"}, {"state": "the surface after the step", "is": "a minimum", "lengths_Å": {"Cl110–Ca16": 2.81}, "bonded_neighbours_Å": {"Ca16": "F84 2.31, F96 2.31, F87 2.32, F64 2.34, F65 2.35, F67 2.36, Cl110 2.81", "Cl110": "Ca16 2.81, Ca31 2.81, Ca22 2.81"}, "bader_charges_e": {"Ca16": 1.68, "Cl110": -0.82}, "gap_eV": {"r²SCAN+rVV10": 6.49, "HSE06-D3(BJ)": 7.15}, "band_edges_from_the_vacuum_eV": {"r²SCAN+rVV10": {"highest_filled": -7.69, "lowest_empty": -1.2}, "HSE06-D3(BJ)": {"highest_filled": -8.33, "lowest_empty": -1.17}}, "dipole_e_Å": -0.21, "other_bonds_since_the_reactants": "Ca22–Cl110 and Ca31–Cl110 formed"}, {"state": "the leaving gas", "is": "a molecule of SiCl₃F", "lengths_Å": {"Si109–F86": 1.57}, "bonded_neighbours_Å": {"F86": "Si109 1.57", "Si109": "F86 1.57, Cl112 2.01, Cl111 2.01, Cl113 2.01"}, "bader_charges_e": {"F86": -0.86, "Si109": 3.14}, "homo_lumo_gap_eV": {"r²SCAN+rVV10": 7.46, "HSE06-D3(BJ)": 8.18}}]}, "structures": {"about": "Positions in Å of the reacting groups and the atoms that hold them, with the vacuum along +z. The minima and saddles are r²SCAN+rVV10's. The slab is periodic in its plane, so two bonded atoms may be printed a cell apart.", "the path's start": "Ca16 9.96 9.58 13.05; Ca21 9.95 1.91 13.04; Ca22 9.95 5.74 13.05; Ca23 6.63 15.32 13.05; Ca31 6.62 7.66 13.05; F64 9.95 9.58 10.72; F65 7.73 9.58 12.26; F67 11.07 7.66 12.26; F84 11.06 11.49 12.26; F86 8.85 7.66 13.80; F87 12.18 9.59 13.84; F96 8.84 11.49 13.85; Si109 8.84 7.66 16.90; Cl110 10.37 8.83 16.27; Cl111 7.06 8.40 16.27; Cl112 9.08 5.75 16.27; Cl113 8.84 7.66 18.92", "saddle 1": "Ca16 9.98 9.62 13.07; Ca21 9.95 1.90 13.04; Ca22 9.98 5.70 13.06; Ca23 6.64 15.31 13.04; Ca31 6.59 7.66 13.07; F64 9.96 9.58 10.72; F65 7.77 9.52 12.30; F67 10.99 7.66 12.30; F84 11.06 11.50 12.26; F86 8.85 7.65 14.09; F87 12.20 9.59 13.81; F96 8.84 11.53 13.81; Si109 8.86 7.63 16.41; Cl110 9.89 9.37 16.07; Cl111 6.84 7.65 16.06; Cl112 9.86 5.88 16.05; Cl113 8.87 7.62 18.48", "saddle 2": "Ca16 10.00 9.68 13.09; Ca21 9.96 1.86 13.03; Ca22 10.09 5.57 13.06; Ca23 6.68 15.28 13.02; Ca31 6.45 7.70 13.11; F64 9.96 9.61 10.74; F65 7.80 9.43 12.34; F67 10.94 7.66 12.29; F84 11.09 11.52 12.25; F86 9.88 7.39 14.63; F87 12.17 9.59 13.83; F96 8.86 11.58 13.74; Si109 9.12 7.18 16.09; Cl110 8.11 9.13 15.45; Cl111 7.27 6.24 16.03; Cl112 10.21 5.34 16.31; Cl113 9.82 8.05 17.80", "saddle 3": "Ca16 10.00 9.67 13.06; Ca21 9.96 1.88 13.02; Ca22 10.00 5.66 13.12; Ca23 6.65 15.30 13.04; Ca31 6.53 7.66 13.06; F64 9.97 9.60 10.72; F65 7.77 9.52 12.28; F67 10.98 7.66 12.31; F84 11.08 11.53 12.25; F86 10.26 5.13 15.74; F87 12.19 9.61 13.82; F96 8.85 11.53 13.82; Si109 10.27 4.19 17.01; Cl110 8.80 7.73 14.67; Cl111 8.62 3.05 17.00; Cl112 11.92 3.04 16.89; Cl113 10.32 5.37 18.64", "the path's end": "Ca16 10.00 9.66 13.06; Ca21 9.95 1.88 13.04; Ca22 10.00 5.66 13.10; Ca23 6.66 15.30 13.04; Ca31 6.54 7.66 13.06; F64 9.96 9.60 10.72; F65 7.77 9.51 12.29; F67 10.97 7.66 12.30; F84 11.08 11.53 12.25; F86 10.47 4.87 15.73; F87 12.19 9.60 13.82; F96 8.85 11.53 13.82; Si109 11.10 3.81 16.71; Cl110 8.83 7.68 14.68; Cl111 10.20 2.03 16.38; Cl112 13.08 3.71 16.34; Cl113 10.77 4.41 18.60"}, "run_times": ["search for a molecule's low forms with the learned potential OrbMol-v2, 2 runs (5 atoms): 13 to 18 s each on 8 vCPUs (AMD EPYC).", "search for the step's paths with the learned potential PET-MAD and D3(BJ) (113 atoms): 9,099 s on 16 vCPUs (AMD EPYC).", "r²SCAN+rVV10 relaxation, with the learned potential PET-MAD choosing the steps, 9 runs (108 to 113 atoms): 29 to 289 s each on 16 vCPUs (AMD EPYC, Intel Xeon).", "r²SCAN+rVV10 single point, with a search for lower electronic states, 16 runs (108 to 113 atoms): 55 to 160 s each on 16 vCPUs (AMD EPYC, Intel Xeon).", "r²SCAN+rVV10 relaxation of a molecule in the DFT code, with the learned potential PET-MAD choosing the steps, 3 runs (5 atoms): 16 to 94 s each on 8 vCPUs (AMD EPYC, Intel Xeon).", "r²SCAN+rVV10 single point of a molecule in the DFT code, with a search for lower electronic states, 5 runs (5 atoms): 22 to 39 s each on 8 vCPUs (AMD EPYC, AMD EPYC 9755).", "r²SCAN+rVV10 search for saddles and their ends in the DFT code, with the learned potential PET-MAD choosing the steps, 2 runs (113 atoms): 1,532 to 2,347 s each on 16 vCPUs (AMD EPYC, Intel Xeon).", "rev-vdW-DF2 single point of a molecule in the DFT code, with a search for lower electronic states, 4 runs (5 atoms): 15 to 73 s each on 8 vCPUs (AMD EPYC, Intel Xeon).", "RPBE single point of a molecule in the DFT code, with a search for lower electronic states, 4 runs (5 atoms): 8 to 12 s each on 8 vCPUs (AMD EPYC, AMD EPYC 9755).", "HSE06-D3(BJ) single point of a molecule in the DFT code, with a search for lower electronic states, 4 runs (5 atoms): 16 to 96 s each on 8 vCPUs (AMD EPYC, Intel Xeon).", "ωB97M-V single point of a molecule in the DFT code, with a search for lower electronic states, 4 runs (5 atoms): 55 to 114 s each on 8 vCPUs (AMD EPYC, AMD EPYC 9755).", "rev-vdW-DF2 single point, with a search for lower electronic states, 3 runs (108 atoms): 33 to 65 s each on 16 vCPUs (AMD EPYC).", "RPBE single point, with a search for lower electronic states, 3 runs (108 atoms): 27 to 44 s each on 16 vCPUs (AMD EPYC, Intel Xeon).", "HSE06-D3(BJ) single point, with a search for lower electronic states (108 atoms): 25 s on one H200.", "ωB97M-V single point, with a search for lower electronic states, 2 runs (108 atoms): 35 to 44 s each on one H200.", "rev-vdW-DF2 single points on 8 structures in the DFT code, with a search for lower electronic states (113 atoms): 976 s on 16 vCPUs (Intel Xeon).", "RPBE single points on 8 structures in the DFT code, with a search for lower electronic states (113 atoms): 345 s on 16 vCPUs (AMD EPYC).", "HSE06-D3(BJ) single points on 8 structures in the DFT code, with a search for lower electronic states (113 atoms): 173 s on one H100.", "ωB97M-V single points on 8 structures in the DFT code, with a search for lower electronic states (113 atoms): 289 s on one H100.", "r²SCAN+rVV10 force constants by finite differences in the DFT code, 9 runs (108 to 113 atoms): 171 to 2,382 s each on 16 vCPUs (AMD EPYC, Intel Xeon).", "r²SCAN+rVV10 force constants by finite differences in the DFT code, 2 runs (5 atoms): 74 to 122 s each on 8 vCPUs (AMD EPYC, AMD EPYC 9755).", "search for bound states with the learned potential PET-MAD and D3(BJ) (113 atoms): 384 s on 16 vCPUs (Intel Xeon).", "HSE06-D3(BJ) single point, with a search for lower electronic states (108 atoms): 13 s on one H100.", "search for low forms with the learned potential PET-MAD and D3(BJ) (108 atoms): 1,207 s on 16 vCPUs (Intel Xeon).", "HSE06-D3(BJ) single point, with a search for lower electronic states (108 atoms): 501 s on 16 vCPUs (Intel Xeon).", "ωB97M-V single point, with a search for lower electronic states (108 atoms): 1,072 s on 16 vCPUs (AMD EPYC).", "r²SCAN+rVV10 relaxation of a molecule in the DFT code, with the learned potential OrbMol-v2 choosing the steps, 2 runs (5 atoms): 16 to 17 s each on 16 vCPUs (AMD EPYC)."]}